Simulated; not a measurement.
{"property": "binding energies and charge levels of a defect pair", "host": "diamond", "formula": "C", "space_group": "Fd-3m", "defect": "Al on a site of C next to B on a site of C", "symbol": "Al_C–B_C", "method": "The defects' values and the gaps are calculated by DFT, and not measured. The main ones are the hybrid HSE06's, with r²SCAN's beside them where those were obtained. The program is the DFT code, a plane-wave PAW code, at 420 eV, with one mean-value k-point in each supercell. In every functional the cell is held at r²SCAN's lattice, and the host's sites and the distances between them are r²SCAN's. At each charge r²SCAN relaxed many starts in the small cell (sites, bonds made or broken, spins and random moves), and the best of those in the main cell. HSE06 then relaxed the best few at the charges that might be stable, with further starts where a carrier might settle on one atom. In the main cell the lowest states' energies add r²SCAN's change from that k-point to a 2×2×2 mesh. Charged cells have Kumagai and Oba's correction (Phys. Rev. B 89, 195205), by our own code, with the static permittivity. Band edges are the perfect crystal's in the same functional, a hybrid's from a coarse mesh plus r²SCAN's change to a fine one, and they aren't shifted to the measured gap. As a check of the size, r²SCAN's lowest structures were relaxed again in the large cell. There is no spin–orbit coupling, dispersion term or vibrational energy. Each run's spin is collinear and fixed. Open shells with no net spin were tried only on dangling bonds in a covalent crystal, or where some moments had turned over by themselves. Holes on separate anions were mostly tried only with parallel spins, so their net spin is undecided.", "known_error": "Against 60 measured levels of pairs, most of them in Si and none a deep one in an oxide, this method's HSE06 missed by 0.09 eV on average and by at most 0.42, so close levels or spins may be in the wrong order, and 14 of the 60 came out metastable or at or beyond a band's edge. Against 18 measured binding energies HSE06 missed by 0.21 eV on average and by at most 0.74, nearly always binding too strongly. Other functionals' values weren't checked against measurements. Levels in wide-gap oxides and nitrides are probably less sure, since they move with the share of exact exchange. The large cell moved about 95% of r²SCAN's levels and bindings by 0.09 eV or less, though it tends to move a layered host's further. Searching 61 defects again, with three times the random moves, found a lower state in HSE06 for 5 of them, by 0.2 to 0.5 eV, and at 7 of 183 stable charges.", "definitions": "The two parts are nearest neighbours of their kinds of site, and an interstitial lies beside its partner or on an atom beside it. A binding energy is the separate parts' energy less the pair's, so it's positive where they attract. At a fixed charge the parts share it in the cheapest way that their counted states allow, which may leave a hole (h⁺) or an electron (e⁻) to the crystal. At a given Fermi level each has its own stable charge, and electrons come and go at that level. A neutral defect is the lowest of its neutral state and its charged ones with their carriers given to the crystal, at the band's edge or self-trapped. Each charge has the lowest sites, shape and spin that were found for it, so a level may join states on unlike sites. Levels are thermodynamic. Stable charges, structures and unlabelled values are HSE06's. A level at or just beyond an edge is of a localised state, and may lie inside the real gap, above all where HSE06's is too narrow. Another functional's values are for the same charges, from its own valence band, and may lie outside its own gap. They're left out where no such state was obtained in it, or its lowest isn't counted. A state isn't counted if a carrier has over 30% of its weight spread on the far half of the atoms, so shallow, hydrogen-like levels are missing, and such a donor or acceptor shows as charged across the gap. Nor is one in which the host breaks down at an extreme charge, by joining its anions with more holes than the parts bring or by further atoms leaving their sites, though most that have a milder charge's shape do count, as do most pairs with v_O at +2. Such states weren't searched in full. A state's energy is its cell's less the perfect cell's, with its electrons exchanged at the valence band's top and no reservoir for its atoms. Its nearest atoms are in Å from its middle. An atom's moment is the spin in its share of the cell, which can be a neighbour's dangling bond's. A small v is a vacancy.", "notes_with_values_in_HSE06_unless_they_name_another_method": ["Some of these results are doubtful; see the notes after them."], "band_gap_eV": {"HSE06": 5.3, "r2SCAN": 4.36}, "binding_energies": {"at_fixed_charge": [{"reaction": "Al_C(+1) + B_C(-1) + h⁺ → Al_C–B_C(+1)", "binding_eV": {"HSE06": 2.32}}, {"reaction": "Al_C(+1) + B_C(-1) → Al_C–B_C(0)", "binding_eV": {"HSE06": 2.27, "r2SCAN": 1.75, "r2SCAN_in_the_large_cell": 1.68}}, {"reaction": "Al_C(0) + B_C(-1) → Al_C–B_C(-1)", "binding_eV": {"HSE06": 0.13, "r2SCAN": -0.06, "r2SCAN_in_the_large_cell": -0.07}}, {"reaction": "Al_C(-1) + B_C(-1) → Al_C–B_C(-2)", "binding_eV": {"HSE06": -3.09, "r2SCAN": -3.11, "r2SCAN_in_the_large_cell": -3.11}}], "by_fermi_level_in_HSE06": [{"fermi_level": "the valence band's top", "reaction": "Al_C(+1) + B_C(-1) → Al_C–B_C(+1) + e⁻", "binding_eV": {"HSE06": 2.32}}, {"fermi_level": "mid-gap", "reaction": "Al_C(-1) + B_C(-1) → Al_C–B_C(-1) + e⁻", "binding_eV": {"HSE06": -1.64}}, {"fermi_level": "the conduction band's bottom", "reaction": "Al_C(-1) + B_C(-1) → Al_C–B_C(-2)", "binding_eV": {"HSE06": -3.09}}], "between_neutral_defects_in_HSE06": {"binding_eV": {"HSE06": 2.36}, "with_their_carriers_in_the_crystal": ["B_C(-1)"]}, "further_apart_in_r2SCAN": {"charge": -2, "about": "Some pairings beyond nearest neighbours, on the nearest pair's kinds of site, each relaxed once at its spin, with no search. A negative energy means that it's bound more strongly.", "pairings": [{"sites_apart_Å": 2.52, "energy_above_the_nearest_pair_eV": {"r2SCAN": -2.36}}, {"sites_apart_Å": 2.95, "energy_above_the_nearest_pair_eV": {"r2SCAN": -2.49}}, {"sites_apart_Å": 3.56, "energy_above_the_nearest_pair_eV": {"r2SCAN": -2.51}}]}}, "stable_charges_in_HSE06": [1, 0, -1, -2], "charge_transition_levels": [{"transition": "(+1/0)", "above_valence_band_eV": {"HSE06": 0.04, "r2SCAN": -0.19, "r2SCAN_in_the_large_cell": -0.13}, "below_conduction_band_in_HSE06_eV": 5.26}, {"transition": "(0/-1)", "above_valence_band_eV": {"HSE06": 2.23, "r2SCAN": 1.7, "r2SCAN_in_the_large_cell": 1.7}, "below_conduction_band_in_HSE06_eV": 3.08}, {"transition": "(-1/-2)", "above_valence_band_eV": {"HSE06": 4.11, "r2SCAN": 3.62, "r2SCAN_in_the_large_cell": 3.64}, "below_conduction_band_in_HSE06_eV": 1.2}], "parts_alone": {"Al_C": {"stable_charges_in_HSE06": [1, 0, -1], "charge_transition_levels": [{"transition": "(+1/0)", "above_valence_band_eV": {"HSE06": 0.09, "r2SCAN": -0.12, "r2SCAN_in_the_large_cell": -0.05}, "below_conduction_band_in_HSE06_eV": 5.22}, {"transition": "(0/-1)", "above_valence_band_eV": {"HSE06": 0.88, "r2SCAN": 0.57, "r2SCAN_in_the_large_cell": 0.6}, "below_conduction_band_in_HSE06_eV": 4.43}]}, "B_C": {"stable_charges_in_HSE06": [-1], "charge_transition_levels": []}}, "states": [{"method": "HSE06, with r²SCAN's change to the finer mesh in its energy", "charge": 2, "stable_for_fermi_levels_eV": null, "net_spin_μB": 2, "structure": "One Al lies on a 4-fold site of C, with 6 C at 1.85 to 2.37 Å and 1 B at 1.89 Å. One B lies 0.58 Å from a 4-fold site of C, with 3 C at 1.53 Å and 1 Al at 1.89 Å. Those two atoms are 1.89 Å apart. Its largest moments, in μB, are 0.32 on C, 0.26 on C, 0.25 on C and 0.14 on Al.", "energy_eV": {"HSE06": -183.624}, "of_which_Kumagai_Oba_correction_eV": 1.185}, {"method": "HSE06, with r²SCAN's change to the finer mesh in its energy", "charge": 1, "stable_for_fermi_levels_eV": [0.0, 0.04], "net_spin_μB": 1, "structure": "One Al lies on a 4-fold site of C, with 3 C at 1.80 to 1.86 Å and 1 B at 1.92 Å. One B lies 0.55 Å from a 4-fold site of C, with 3 C at 1.53 Å and 1 Al at 1.92 Å. Those two atoms are 1.92 Å apart. Its largest moments, in μB, are 0.30 on C.", "energy_eV": {"HSE06": -184.243}, "of_which_Kumagai_Oba_correction_eV": 0.321, "nearest_atoms": ["Al -0.56 0.55 0.55", "B 0.56 -0.55 -0.55", "C 1.15 0.73 -1.15", "C 1.15 -1.15 0.73", "C -0.72 -1.14 -1.14", "C -1.63 -0.37 1.67", "C -1.63 1.67 -0.37", "C 0.39 1.68 1.68", "C 2.05 -0.24 -2.04", "C 2.05 -2.04 -0.24", "C 0.25 -2.04 -2.04"]}, {"method": "HSE06, with r²SCAN's change to the finer mesh in its energy", "charge": 0, "stable_for_fermi_levels_eV": [0.04, 2.23], "net_spin_μB": 0, "structure": "One Al lies on a 4-fold site of C, with 3 C at 1.79 Å and 1 B at 1.95 Å. One B lies 0.50 Å from a 4-fold site of C, with 3 C at 1.52 to 1.53 Å and 1 Al at 1.95 Å. Those two atoms are 1.95 Å apart.", "energy_eV": {"HSE06": -184.198}, "of_which_Kumagai_Oba_correction_eV": 0, "nearest_atoms": ["Al 0.56 -0.56 0.56", "B -0.56 0.56 -0.56", "C -1.18 -0.69 -1.18", "C 0.69 1.18 -1.18", "C -1.18 1.18 0.68", "C 1.61 -1.62 -0.42", "C 1.61 0.43 1.61", "C -0.43 -1.61 1.61"]}, {"method": "HSE06, with r²SCAN's change to the finer mesh in its energy", "charge": -1, "stable_for_fermi_levels_eV": [2.23, 4.11], "net_spin_μB": 1, "structure": "One Al lies on a 4-fold site of C, with 3 C at 1.78 Å and 1 B at 1.86 Å. One B lies 0.35 Å from a 4-fold site of C, with 3 C at 1.54 Å and 1 Al at 1.86 Å. Those two atoms are 1.86 Å apart. Its largest moments, in μB, are 0.45 on B and 0.17 on Al.", "energy_eV": {"HSE06": -181.971}, "of_which_Kumagai_Oba_correction_eV": 0.256, "nearest_atoms": ["Al 0.54 -0.54 0.54", "B -0.54 0.54 -0.54", "C -1.27 -0.60 -1.27", "C 0.60 1.27 -1.27", "C -1.27 1.27 0.60", "C -0.48 -1.57 1.57", "C 1.57 0.48 1.57", "C 1.57 -1.57 -0.48"]}, {"method": "HSE06, with r²SCAN's change to the finer mesh in its energy", "charge": -2, "stable_for_fermi_levels_eV": [4.11, 5.3], "net_spin_μB": 0, "structure": "One B lies on a 4-fold site of C, with 3 C at 1.54 Å and 1 Al at 1.80 Å. One Al lies on a 4-fold site of C, with 3 C at 1.78 Å and 1 B at 1.80 Å. Those two atoms are 1.80 Å apart.", "energy_eV": {"HSE06": -177.865}, "of_which_Kumagai_Oba_correction_eV": 1.142, "nearest_atoms": ["B -0.52 0.52 -0.52", "Al 0.52 -0.52 0.52", "C -1.31 -0.54 -1.31", "C 0.54 1.31 -1.31", "C -1.31 1.31 0.54", "C -0.49 -1.56 1.56", "C 1.56 0.49 1.56", "C 1.55 -1.55 -0.49"]}], "search": {"charges_tried": [-4, -3, -2, -1, 0, 1, 2, 3, 4], "r2SCAN_relaxations_in_the_small_cell": 292, "r2SCAN_relaxations_in_the_main_cell": 10, "HSE06_relaxations": 6}, "host_crystal": {"lattice": "relaxed in r²SCAN", "primitive_cell_Å": ["0.0000 1.7800 -1.7800", "-1.7800 -1.7800 0.0000", "0.0000 1.7800 1.7800"], "atoms_Å": ["C -1.3350 0.4450 -1.3350", "C -0.4450 1.3350 1.3350"], "static_permittivity_in_r2SCAN_xx_yy_zz": [5.8, 5.8, 5.8], "supercells": {"small": {"atoms": 96, "nearest_image_Å": 8.7}, "main": {"atoms": 216, "nearest_image_Å": 10.7, "matrix": [[-3, 0, 3], [-3, 0, -3], [-3, -6, -3]], "k_point": [0.23, -0.23, -0.25]}, "large": {"atoms": 512, "nearest_image_Å": 14.2}}}, "notes_on_the_results": {"notes_with_values_in_HSE06_unless_they_name_another_method": ["B_C(0) has a state whose carrier is too diffuse for this cell (32% of it is on the far half of the atoms), which isn't counted. As the cell gives it, it would be stable by up to 0.30 eV, so a level near that band may be missing."]}, "run_times": ["search of many r²SCAN relaxations, four at a time, in the small cell, 13 runs (96 atoms): 190 to 811 s each on 16 vCPUs (AMD EPYC).", "r²SCAN relaxation, in the main cell, 14 runs: 29 to 110 s each on 8 vCPUs (AMD EPYC, Intel Xeon).", "HSE06 band edges, in the primitive cell (2 atoms): 8 s on 32 vCPUs (AMD EPYC).", "r²SCAN band edges, in the primitive cell, 2 runs (2 atoms): 6 to 27 s each on 32 vCPUs (AMD EPYC).", "HSE06 relaxation, in the main cell, 7 runs: 4 to 11 s each on one H100.", "r²SCAN single point, in the main cell on 2×2×2 k-points, 16 runs: 34 to 104 s each on 16 vCPUs (AMD EPYC, Intel Xeon).", "r²SCAN single point, in the main cell, 6 runs: 22 to 62 s each on 8 vCPUs (AMD EPYC).", "r²SCAN relaxation, in the large cell: 44 s on 32 vCPUs (AMD EPYC).", "r²SCAN relaxation, in the large cell, 4 runs: 6 to 10 s each on one H100."]}